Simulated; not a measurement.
{"formula": "Li4Ce3YSe8", "space_group": "R-3m", "property": "orbital make-up of the electronic states", "method": {"name": "r²SCAN, with Löwdin's projections of the states", "program": "our DFT code", "known_error": "In our tests on 61 crystals, our DFT code and VASP agreed within 0.05 eV on a centre and 1 point on a share nine times in ten, but another choice of orbitals often changes a share by 10 to 60% of itself, and typically moves a centre by 0.1 eV, or by 0.3 for an early metal's d and 0.7 for a metal's p."}, "notes": ["Our DFT code projects the states on free atoms' orbitals, made orthogonal by Löwdin's method, and our own script averages over energy, so counts and shares are approximate.", "A shell's centre is the mean energy of the middle 80% of its filled states, over all its element's atoms, and its marks are the means around their 10% and 90% points. Its count includes its share of the bonds, so a formally empty shell has one too.", "The shares of the highest filled and the lowest empty state are means over any states that are degenerate with them. Those within 0.3 eV can differ, since a flatter band nearby can outweigh that state.", "The rest of the states lies in shells that aren't named, such as most elements' outer s, or in no orbital, as between the atoms. Most metals' empty p shells aren't projected on, so their neighbours' counts and shares take in part of that weight.", "The d shells of Ce and Y are wide enough to take in part of the neighbours' states, so their weight in the filled states can be too high.", "These states are calculated without spin–orbit coupling, which would split Ce 4f and Se 4p.", "The remaining notes are on the crystal's structure and ground state.", "r²SCAN leaves the 4f electron of trivalent Ce at the Fermi level, which can make an insulator a metal. A partly filled 4f shell has several states in r²SCAN, and a calculation can end in one that is up to 0.1 eV per atom above the lowest.", "Beside the open 4f shell of trivalent Ce, Eu or Yb, the gap in r²SCAN usually opens at the 4f levels, and was 4 to 8 times too narrow in our tests on five oxides.", "r²SCAN can choose the wrong magnetic order, or give one to a crystal that really has none."], "caution": "The crystal's structure or ground state is in some doubt; see the notes after the results.", "structure": {"cell": {"a": 8.409, "c": 19.528}, "sites": [["Li", "3a", 0, 0, 0], ["Li", "9e", 0.5, 0, 0], ["Ce", "9d", 0.5, 0, 0.5], ["Y", "3b", 0, 0, 0.5], ["Se", "6c", 0, 0, 0.2531], ["Se", "18h", 0.1623, 0.8377, 0.5851]], "relaxed_in": "r²SCAN", "starting_structure": "a calculated one from the Alexandria database"}, "values": {"filled_shells": {"Ce 5d": {"electrons_per_atom": 1.8, "centre_eV": null, "lower_mark_eV": null, "upper_mark_eV": -2.3}, "Ce 4f": {"electrons_per_atom": 1.2, "centre_eV": -0.27, "lower_mark_eV": -2.2, "upper_mark_eV": 0.0}, "Y 4d": {"electrons_per_atom": 1.7, "centre_eV": null, "lower_mark_eV": null, "upper_mark_eV": -2.3}, "Se 4p": {"electrons_per_atom": 4.8, "centre_eV": -2.9, "lower_mark_eV": -4.1, "upper_mark_eV": -1.9}}, "shares_within_0.3_eV_of_the_valence_band_top_percent": {"Ce 4f": 99}, "shares_within_0.3_eV_of_the_conduction_band_bottom_percent": {"Ce 4f": 81, "Ce 5d": 11, "Y 4d": 4, "Se 4p": 2, "the rest": 2}, "shares_of_the_highest_filled_state_percent": {"Ce 4f": 100}, "shares_of_the_lowest_empty_state_percent": {"Ce 5d": 62, "Y 4d": 23, "Se 4p": 9, "the rest": 7}, "other_spins_edge_below_the_valence_band_top_eV": 1.36, "other_spins_edge_above_the_conduction_band_bottom_eV": 0.15, "top_and_bottom_have_opposite_spins": false}, "ground_state": {"method": "r²SCAN", "program": "our DFT code", "energy_above_hull_meV_per_atom": 7, "magnetic_order": "ferromagnetic", "kind_of_order_is_decided_in_this_method": false}, "notes_on_the_results": {"notes": ["Part of Ce 5d lies far down, among the s bands, which pull its lower mark down to −11.7 eV, and can pull its centre too, which comes out at −3.96 eV, so neither is given as a value.", "Part of Y 4d lies far down, among the s bands, which pull its lower mark down to −11.3 eV, and can pull its centre too, which comes out at −3.84 eV, so neither is given as a value.", "Energies are from the valence-band top, and states are counted down to −12 eV, or −17 for Ce 5d, Y 4d and Se 4p. A shell may have gaps between its marks, so its centre is a mean and needn't be a level. Weight in a distant band can pull a mark far out, and the centre too.", "The remaining notes are on the crystal's structure and ground state.", "The magnetic order is undecided, since the lowest states are too close to rank with confidence.", "The gap depends on the order: in r²SCAN and on the same k-points, another state, with opposed spins and no net moment, has a gap that is 0.07 eV wider."]}, "run_times": {"this_property": ["Our DFT code, r²SCAN single point with density of states (16 atoms, 5×5×5 k-mesh, 8×8×8 k-mesh for the density of states, spin-polarised): 1.7 min on 16 vCPUs (Intel Xeon)."]}}